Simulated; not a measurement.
{"material": "amorphous SiO₂/largely crystalline HfO₂ with an oxide layer of Tm, at 3.6×10¹⁴ cations/cm²", "family": "thinner and thicker dipole layers between amorphous silica and largely crystalline hafnia", "design": {"dopant": "Tm", "codopant": null, "share": 50, "cations": 4}, "added_cations_1e14_per_cm2": {"Tm": 3.63}, "method": "Learned potentials made this structure. NEP89 quenched the two films, and PET-MAD relaxed them, and then, with every mass set to 25 u, melted the middle of the stack at 5000 K, held it at 3200 K for 4.5 ps, cooled it to 1400 K in 9 ps and then to 100 K, and relaxed it. r²SCAN in our DFT code at 500 eV (PAW, Γ point, dipole correction) then relaxed it for up to 12 steps, towards 0.12 eV/Å. Atoms tagged 0 stayed where the potentials put them, and those tagged 2 moved as one body. The undoped stacks' and crystalline oxides' values were calculated beforehand in our DFT code, with the same PAW files. A threshold shift is the vacuum step of a blank, which is the same stack with a layer of HfO₂, less this stack's. The learned potential is poor for open 4f shells, so it melted Lu in place of Tm, and only the DFT relaxation tells the two apart. There Tm is trivalent, with its 4f electrons held in the core, so their levels are left out of the gap. The blank's layer has as many cations as this one. What HSE06 adds to the blank is taken from a blank with eight. No cell was tested for whether bonds still join the silica to the hafnia.", "check_against_measurements": "At this dose the method failed its check. With La, Al and Y, mean shifts from the blank were 0.165 V off, where predicting no shift gives 0.166, though the three came out in the measured order. From the stack with no layer, which wasn't the check's zero, they were 0.05 V off. The measured values were interpolated or scaled from other doses, and the other elements and quantities are unchecked at this one. No measured shift was compared for Tm.", "limits": "There is no silicon channel, gate metal or fixed charge, and the layer was put at the interface by hand. The potentials have no explicit long-range electrostatics. PET-MAD's energies favour large dipoles more than r²SCAN's do, so it probably exaggerates differences between layers. The slab's free faces can set its gap. The melt's height is fixed by an assumed volume for each oxide, which the added thickness mostly repeats.", "note": "This is one small glass. Its step scatters from glass to glass by 0.6 to 1.2 V, depending on the layer, so only the mean of many is a prediction. A state's shares are as our DFT code divides it among the atoms, and another division would give other shares.", "caution": "Some of these results are doubtful; see the notes after them.", "zero_of_the_shifts": "The blank only adds HfO₂ to HfO₂, which should shift nothing, yet its vacuum step lies 0.21 ± 0.05 V from that of the stack with no layer, for an unknown cause. So the zero of these shifts is unsure by about that much, and those from the blank were mostly more negative than the measured ones. This layer's mean shift is negative from the blank and positive from the stack with no layer, so the calculation doesn't show which way it moves a threshold.", "threshold_shift_of_all_cells_V": {"mean": -0.012, "standard_error": 0.068, "cells": 128, "mean_from_the_stack_with_no_layer": 0.201}, "r2SCAN": {"vacuum_step_hafnia_less_silica_eV": -1.323, "slab_gap_eV": 4.52, "highest_filled_state_shares": {"O": 0.95, "Si": 0.0, "Hf": 0.04, "Tm": 0.0}, "lowest_empty_state_shares": {"O": 0.41, "Si": 0.0, "Hf": 0.58, "Tm": 0.0}, "threshold_shift_V": -0.08, "largest_force_left_eV_per_angstrom": 1.374, "dopants": {"Tm": {"effective_coordination_number": 5.28, "oxygen_bond_angstrom": 2.223, "share_of_its_oxygens_on_Si": 0.44, "share_of_its_oxygens_on_Hf": 0.78}}, "Si_O_Si_bridges": 43, "oxygens_on_one_Si": 10, "O_O_bonds": 0}, "structure_from_the_learned_potentials": {"cell_angstrom": [10.5, 10.5, 28.0], "elements": "O O O Si O Si Si Si Si O O O Si O O Si O O Si O Si O O Si O Si O Si O Si O O O O O Si O O Si O Si O O O O O O Si O O O O O O O Si O Si Si Si Si O Si O O O O O Si O O O O Hf O Hf Hf O O O O O O O O O Hf Hf O O O Hf O Hf O O O O Hf O Hf O O O Hf O Hf Hf O O O O Hf Hf Hf O Hf Hf O Hf O O O Hf Hf Hf O O O Hf O Hf O O O O O O O O Hf O O O Tm O O O O O Tm Tm O Tm", "tags": "1010011110010111110000110000100011111101010100100001000111101011010101002212212212222111212111222221221121112122122111121111221212211121211112221111111111", "positions_angstrom": [[2.526, 5.073, 10.686], [8.64, 5.703, 7.68], [2.456, 9.916, 9.232], [5.654, 4.928, 6.87], [6.681, 10.021, 8.98], [5.942, 0.933, 9.329], [10.2, 3.599, 11.61], [2.935, 5.326, 12.278], [1.491, 4.741, 9.428], [6.353, 4.644, 8.317], [8.553, 8.902, 7.562], [0.802, 2.601, 12.292], [1.719, 0.686, 8.661], [7.141, 9.464, 14.205], [6.684, 3.19, 12.635], [10.471, 9.226, 10.955], [4.757, 0.478, 10.38], [0.612, 0.001, 11.802], [2.967, 1.622, 6.092], [2.766, 3.223, 5.781], [8.082, 9.222, 9.059], [2.188, 3.916, 8.15], [7.849, 7.752, 9.765], [1.469, 1.383, 11.516], [8.873, 7.211, 5.533], [7.969, 4.474, 8.527], [9.904, 9.843, 5.521], [2.728, 4.519, 6.735], [8.974, 2.641, 11.251], [0.227, 0.651, 6.062], [0.451, 7.987, 6.903], [4.494, 1.259, 5.599], [7.831, 0.826, 12.648], [9.417, 9.808, 9.843], [8.172, 4.998, 10.047], [2.574, 8.365, 9.499], [1.369, 1.61, 9.914], [5.896, 6.232, 10.564], [8.563, 2.838, 6.139], [2.985, 1.388, 12.018], [8.208, 5.837, 6.109], [6.84, 1.899, 10.254], [2.876, 1.287, 7.686], [3.698, 4.215, 13.106], [8.455, 3.114, 7.753], [5.592, 3.574, 6.005], [8.772, 7.623, 14.634], [9.53, 8.482, 6.349], [0.432, 0.506, 7.678], [6.58, 5.996, 6.062], [1.726, 0.815, 5.4], [1.189, 8.203, 10.428], [4.114, 5.325, 6.996], [0.811, 6.047, 8.689], [7.326, 1.817, 5.724], [7.521, 6.398, 10.603], [5.249, 0.663, 13.097], [4.178, 0.304, 11.915], [4.959, 7.376, 11.209], [1.43, 6.865, 7.437], [6.696, 0.473, 13.814], [1.761, 5.754, 6.286], [7.521, 2.203, 11.717], [0.252, 4.025, 10.128], [8.563, 4.352, 5.454], [3.938, 6.677, 12.281], [5.712, 1.647, 7.838], [4.004, 8.045, 10.124], [5.797, 2.002, 6.267], [9.644, 8.472, 12.091], [2.737, 7.598, 8.067], [9.898, 2.016, 5.758], [8.176, 3.061, 20.787], [9.649, 10.06, 22.171], [0.931, 4.721, 18.833], [9.651, 3.06, 22.171], [1.812, 8.31, 21.068], [6.886, 9.907, 17.012], [0.445, 4.808, 22.539], [2.925, 6.56, 20.784], [9.627, 8.356, 18.312], [5.646, 6.562, 20.59], [8.504, 1.311, 22.6], [3.253, 4.81, 22.598], [8.174, 6.563, 20.787], [9.434, 1.058, 18.47], [7.815, 4.895, 17.064], [0.183, 9.981, 18.482], [0.444, 8.311, 22.542], [3.941, 2.599, 17.266], [5.645, 10.06, 20.59], [2.806, 8.509, 17.032], [6.814, 8.282, 19.019], [2.683, 8.079, 13.561], [0.399, 3.059, 20.583], [5.693, 1.31, 22.546], [2.927, 3.06, 20.783], [8.505, 8.312, 22.6], [4.399, 3.059, 22.174], [6.718, 6.64, 16.872], [7.062, 1.311, 21.075], [3.252, 1.311, 22.597], [5.886, 8.325, 12.101], [9.93, 4.742, 12.643], [7.064, 4.811, 21.073], [6.502, 1.392, 18.639], [5.56, 6.582, 18.526], [0.065, 2.915, 18.353], [0.396, 10.059, 20.584], [4.408, 4.997, 18.601], [0.397, 6.561, 20.585], [8.506, 4.813, 22.599], [6.952, 7.442, 13.581], [7.06, 8.312, 21.077], [1.814, 4.808, 21.068], [1.705, 6.884, 16.855], [5.38, 3.316, 18.297], [7.963, 1.14, 16.878], [9.404, 6.091, 17.108], [4.396, 10.06, 22.174], [6.131, 5.859, 14.26], [3.615, 8.3, 15.222], [8.843, 3.148, 17.219], [2.496, 1.339, 17.196], [1.813, 1.311, 21.067], [9.65, 6.561, 22.171], [0.862, 8.566, 14.058], [5.694, 4.81, 22.544], [1.568, 1.329, 18.951], [4.397, 6.559, 22.174], [5.648, 3.059, 20.589], [5.586, 9.909, 18.467], [8.009, 6.529, 12.145], [1.038, 2.576, 16.718], [3.252, 8.31, 22.596], [1.624, 8.39, 18.968], [0.444, 1.311, 22.539], [3.944, 10.389, 17.436], [6.229, 3.768, 16.463], [1.425, 10.046, 16.863], [0.454, 6.621, 18.308], [2.924, 10.06, 20.784], [8.173, 10.061, 20.787], [5.692, 8.31, 22.549], [8.217, 8.21, 16.762], [3.415, 9.434, 12.316], [6.922, 1.454, 15.089], [9.226, 10.314, 16.03], [4.351, 8.101, 18.269], [7.04, 4.817, 18.889], [5.513, 3.906, 14.163], [9.54, 9.688, 13.989], [1.777, 6.191, 13.086], [10.15, 6.676, 13.218]]}, "structure_after_r2SCAN": {"cell_angstrom": [10.5, 10.5, 28.0], "elements": "O O O Si O Si Si Si Si O O O Si O O Si O O Si O Si O O Si O Si O Si O Si O O O O O Si O O Si O Si O O O O O O Si O O O O O O O Si O Si Si Si Si O Si O O O O O Si O O O O Hf O Hf Hf O O O O O O O O O Hf Hf O O O Hf O Hf O O O O Hf O Hf O O O Hf O Hf Hf O O O O Hf Hf Hf O Hf Hf O Hf O O O Hf Hf Hf O O O Hf O Hf O O O O O O O O Hf O O O Tm O O O O O Tm Tm O Tm", "tags": "1010011110010111110000110000100011111101010100100001000111101011010101002212212212222111212111222221221121112122122111121111221212211121211112221111111111", "positions_angstrom": [[2.593, 5.149, 10.569], [8.64, 5.703, 7.68], [2.458, 9.922, 9.249], [5.654, 4.928, 6.87], [6.681, 10.021, 8.98], [5.983, 0.946, 9.271], [10.197, 3.664, 11.661], [2.874, 5.341, 12.173], [1.494, 4.751, 9.407], [6.353, 4.644, 8.317], [8.553, 8.902, 7.562], [0.808, 2.66, 12.33], [1.719, 0.686, 8.661], [6.885, 9.533, 14.151], [6.642, 3.187, 12.318], [10.458, 9.221, 11.018], [4.726, 0.598, 10.24], [0.572, 0.057, 11.794], [2.967, 1.622, 6.092], [2.766, 3.223, 5.781], [8.082, 9.222, 9.059], [2.188, 3.916, 8.15], [7.846, 7.749, 9.762], [1.39, 1.441, 11.478], [8.873, 7.211, 5.533], [7.969, 4.474, 8.527], [9.904, 9.843, 5.521], [2.728, 4.519, 6.735], [9.053, 2.63, 11.274], [0.227, 0.651, 6.062], [0.451, 7.987, 6.903], [4.494, 1.259, 5.599], [7.762, 0.763, 12.475], [9.408, 9.769, 9.883], [8.202, 5.001, 10.048], [2.567, 8.362, 9.504], [1.305, 1.64, 9.874], [5.936, 6.203, 10.56], [8.563, 2.838, 6.139], [2.922, 1.443, 11.916], [8.208, 5.837, 6.109], [6.995, 1.863, 10.085], [2.876, 1.287, 7.686], [3.483, 4.108, 12.949], [8.455, 3.114, 7.753], [5.592, 3.574, 6.005], [8.608, 7.874, 14.591], [9.53, 8.482, 6.349], [0.432, 0.506, 7.678], [6.58, 5.996, 6.062], [1.726, 0.815, 5.4], [1.208, 8.222, 10.484], [4.114, 5.325, 6.996], [0.811, 6.047, 8.689], [7.326, 1.817, 5.724], [7.56, 6.4, 10.62], [5.139, 0.739, 12.898], [4.101, 0.374, 11.721], [4.974, 7.329, 11.174], [1.43, 6.865, 7.437], [6.57, 0.51, 13.596], [1.761, 5.754, 6.286], [7.566, 2.179, 11.566], [0.288, 4.087, 10.2], [8.563, 4.352, 5.454], [4.001, 6.598, 12.285], [5.712, 1.647, 7.838], [4.003, 7.977, 10.097], [5.797, 2.002, 6.267], [9.704, 8.514, 12.231], [2.737, 7.598, 8.067], [9.898, 2.016, 5.758], [7.195, 3.535, 20.049], [8.669, 10.534, 21.434], [0.171, 5.205, 18.196], [8.671, 3.534, 21.434], [0.832, 8.784, 20.331], [5.844, 10.565, 16.434], [-0.535, 5.282, 21.801], [1.945, 7.034, 20.046], [8.712, 8.803, 17.91], [4.666, 7.036, 19.852], [7.524, 1.785, 21.862], [2.273, 5.284, 21.86], [7.193, 7.037, 20.05], [8.569, 1.687, 18.049], [6.863, 5.304, 16.261], [-0.786, 10.485, 17.69], [-0.536, 8.785, 21.804], [3.066, 2.84, 16.742], [4.665, 10.534, 19.853], [1.816, 8.822, 16.259], [5.819, 8.752, 18.235], [2.63, 8.123, 13.269], [-0.582, 3.533, 19.846], [4.713, 1.784, 21.809], [1.947, 3.534, 20.046], [7.524, 8.786, 21.863], [3.419, 3.533, 21.436], [5.798, 7.151, 16.031], [6.082, 1.785, 20.338], [2.272, 1.785, 21.859], [5.851, 8.278, 12.118], [9.883, 4.807, 12.677], [6.084, 5.285, 20.336], [5.622, 1.824, 18.274], [4.546, 7.022, 17.719], [-0.696, 3.438, 17.654], [-0.584, 10.533, 19.847], [3.423, 5.439, 17.65], [-0.584, 7.035, 19.847], [7.525, 5.287, 21.861], [6.889, 7.406, 13.622], [6.08, 8.786, 20.339], [0.834, 5.283, 20.331], [0.717, 7.133, 16.181], [4.416, 3.74, 17.739], [7.014, 1.802, 16.68], [8.379, 6.42, 16.888], [3.416, 10.534, 21.437], [6.559, 5.481, 14.203], [3.323, 8.156, 15.02], [8.097, 3.696, 16.636], [1.58, 1.726, 16.368], [0.833, 1.785, 20.33], [8.669, 7.035, 21.434], [0.955, 8.774, 14.077], [4.713, 5.284, 21.806], [0.685, 1.715, 18.15], [3.416, 7.033, 21.436], [4.668, 3.533, 19.852], [4.464, 10.348, 17.76], [8.004, 6.599, 12.175], [0.203, 3.056, 15.954], [2.271, 8.784, 21.858], [0.714, 8.913, 18.147], [-0.536, 1.785, 21.802], [2.951, 10.682, 16.465], [5.564, 3.593, 16.082], [0.437, 10.438, 15.902], [-0.488, 7.084, 17.735], [1.944, 10.535, 20.046], [7.193, 10.535, 20.05], [4.712, 8.784, 21.811], [7.166, 8.831, 16.495], [3.396, 9.477, 12.067], [6.68, 1.733, 14.618], [8.394, 10.71, 16.023], [3.31, 8.557, 17.702], [5.966, 5.332, 18.141], [5.354, 3.67, 13.811], [9.532, 9.814, 14.144], [1.707, 6.264, 12.894], [10.105, 6.697, 13.45]]}, "notes_on_the_results": {"known_limit": "Where our DFT code holds a lanthanide's 4f shell in the core, it uses pslibrary's PAW files with an added f projector. That projector was set by agreement with VASP, so a repeat in VASP isn't wholly independent. "}, "run_times": ["melt and quench of 2 cells with the learned potential PET-MAD, 64 runs (154 atoms): 1,906 to 5,126 s each on 4 vCPUs (AMD EPYC, Intel Xeon).", "r²SCAN relaxation in our DFT code, 128 runs (154 atoms): 114 to 823 s each on 16 vCPUs (AMD EPYC, Intel Xeon).", "HSE06 single point in our DFT code, 4 runs (154 atoms): 477 to 564 s each on 16 vCPUs (AMD EPYC)."]}